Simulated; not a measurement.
{"formula": "RbLaW2O8", "space_group": "C2/m", "property": "point defect", "of": {"defect": "La on W's site", "site": ["W", "4h", 0, 0.3369, 0.5]}, "method": {"name": "HSE06 supercell at one k-point, with the atoms held where r²SCAN left them after a search in PBEsol, and corrected for its size", "program": "VASP 6.6.1, with our DFT code for the band gap and the permittivities, and pydefect 0.10.1 for the correction", "known_error": "This sort of defect wasn't checked systematically, but donors' levels deeper than 0.1 eV were 0.3 eV from measured ones on average, and anion vacancies' 0.5 eV; it binds localised holes less deeply than our study in r²SCAN, by up to 2 eV in the widest gaps."}, "notes": ["Where La has a partly filled d or f shell, its levels are less sure, since its structures and spins come from semilocal functionals, and a hybrid too can misplace such a shell.", "Each charge's spin was chosen at a k-point that splits degenerate levels, and in PBEsol unless another came close there, so a higher one may be the true one. Only the nearest neighbours are listed, so longer bonds may be left out.", "In such a compound of W, HSE06's gap may be too wide as well as too narrow, and the levels' depths err with it.", "The remaining notes are on the crystal's structure and ground state.", "In a wide-gap oxide of Ti, V, Nb, Ta, Mo or W, the gap in r²SCAN is typically 0 to 15% below the measured edge of absorption, by our tests."], "caution": "Some of these results are doubtful; see the notes after them.", "values": {"host_band_gap_eV": 5.2, "stable_charges": null, "transition_levels": [{"charges": "+3/+2", "above_valence_band_eV": null, "below_conduction_band_eV": null}, {"charges": "+2/0", "above_valence_band_eV": null, "below_conduction_band_eV": null}, {"charges": "0/-3", "above_valence_band_eV": null, "below_conduction_band_eV": null}]}, "structure": {"cell": {"a": 10.39, "b": 10.941, "c": 7.682, "beta": 126.03}, "sites": [["Rb", "4i", 0.1853, 0, 0.5322], ["La", "4g", 0, 0.1973, 0], ["W", "4h", 0, 0.3369, 0.5], ["W", "4i", 0.3024, 0, 0.0672], ["O", "4i", 0.0836, 0, 0.9084], ["O", "4i", 0.4859, 0, 0.6547], ["O", "8j", 0.0438, 0.2389, 0.3571], ["O", "8j", 0.1667, 0.3745, 0.0519], ["O", "8j", 0.2154, 0.3743, 0.7307]], "relaxed_in": "r²SCAN", "starting_structure": "a measured one from the Crystallography Open Database"}, "ground_state": {"method": "r²SCAN", "program": "our DFT code", "energy_above_hull_meV_per_atom": 0, "magnetic_order": "none"}, "notes_on_the_results": {"notes": ["Charges from +3 to −3 were calculated, in a supercell of 96 atoms whose images lie 10.9 Å apart. There, at one mean-value k-point, away from Γ, VASP relaxed 29 defect structures with PBEsol, and then, with r²SCAN, the best at each charge that the defect held. A relaxation stops, often at its first step in the second functional, once it is predicted to gain under 4 meV more in the first or 8 meV in the second, and that gain is counted. One that runs out of steps may have up to 50 meV left. The size correction (after Kumagai and Oba) uses a static permittivity of 12.3 to 14.2 by axis. Of two sites it is on the one that is lowest at a charge of −3, by 0.68 eV in PBEsol. Its other charges were started only there, and on another site its levels may differ.", "VASP then ran HSE06 on eight of the defect's structures and on the perfect cell, with the atoms held. Those are the states that were stable in r²SCAN or might become so, with any other spin that lay lowest in PBEsol but that neither of the two could hold, and the hybrid hasn't tested any other charge. The valence-band top is the perfect cell's highest level, moved by r²SCAN's step from its k-point to the true top, and the gap of 5.2 eV is HSE06's by our DFT code. These values leave out spin–orbit coupling, which narrows the ground state's gap by 0.08 eV.", "The study in r²SCAN has these doubts. At a charge of +1, but for the move of the valence-band top to HSE06's, holes are bound hardly more deeply than in the perfect crystal, if at all, and may lie on the host. So that charge isn't counted. The closed shell at a charge of −1 came out unstable beside a stable open one, from whose structure it wasn't started. So a lower form or spin of it may have been missed, and its energy and levels aren't settled. That charge may be the lowest in mid-gap, so the energy there isn't settled. By this method a hole also traps itself in the perfect crystal, by 0.74 eV, so no more than the rest of its depth binds it to the defect. Whether a charge more positive than 0 is stable isn't known, since that turns on an energy that this method can't give. The hybrid ran only on its structures, so a level beside a charge of +1 and −1 isn't settled here either.", "As the Fermi level rises through the gap, the defect's charge seems to go from +3 to +2, then 0, then −3. (+3/+2) isn't settled, and came out 0.46 eV above the valence-band top and 4.74 eV below the conduction-band bottom. (+2/0) isn't settled, and came out 1.22 eV above the valence-band top and 3.98 eV below the conduction-band bottom. It takes more than one electron at once, but there the charge +1 lies 0.03 eV higher, so near that a negative U isn't shown. (0/−3) isn't settled, and came out 2.48 eV above the valence-band top and 2.72 eV below the conduction-band bottom. It takes more than one electron at once (negative U), and there the charge −1 lies 0.08 eV higher and −2 lies 0.18 eV higher.", "Counting from the valence-band top, the study from r²SCAN's energies, in the same gap, has (+3/+2) at 0.73 eV; (+2/+1) at 1.06 eV; (+1/0) at 1.25 eV; (0/−2) unsettled at 2.27 eV; (−2/−3) at 2.62 eV. That study's energy at a charge of −2 isn't plain r²SCAN's, whose self-interaction tends to spread a carrier. The trapped hole's energy is taken from its orbital, as calculated in the same structure without that carrier. Not all of that study's levels are settled.", "At a charge of −3, it has 6 O at 2.19 to 2.60 Å, where W had 6 O at 1.77 to 2.20 Å, and lies 0.3 Å off the site. At a charge of 0, with one unpaired electron and 95% of the atoms' spin on two O, it has 6 O at 2.26 to 2.49 Å, where W had 6 O at 1.77 to 2.20 Å, and lies 0.5 Å off the site, and one O atom has moved 2.3 Å off its site, and two O have formed a bond of 1.36 Å. At a charge of +2, with one unpaired electron and 94% of the atoms' spin on two O, it has 5 O at 2.22 to 2.46 Å, where W had 6 O at 1.77 to 2.20 Å (of which 1 O is now 2.76 Å away), and lies 0.4 Å off the site, and 2 O atoms have moved 1.3 to 1.4 Å away from the defect's site, and two O have formed a bond of 1.33 Å. At a charge of +3, with two unpaired electrons and 71% of the atoms' spin on three O, it has 5 O at 2.21 to 2.45 Å, where W had 6 O at 1.77 to 2.20 Å (of which 1 O is now 2.77 Å away), and lies 0.3 Å off the site, and 2 O atoms have moved 1.3 Å away from the defect's site, and two O have formed a bond of 1.35 Å.", "At a charge of +3, HSE06 leaves a force of 2.2 eV/Å, net of any in the perfect cell, on an atom, so that state might gain up to some tenths of an eV by relaxing. With self-interaction taken out, the study in r²SCAN traps a hole 2.62 eV from the valence-band top, at a charge of −2. Methods can differ by half an eV or more on such a carrier, even on one structure.", "Another form of this crystal is 2 meV per atom lower, so this one may be unstable to a distortion that this supercell can't hold."]}, "run_times": {"this_property": ["Our DFT code, r²SCAN single point (24 atoms, 3×3×3 k-mesh): 12 s on 4 vCPUs (Intel Xeon 6975P-C).", "Our DFT code, HSE06 single point with band energies (24 atoms, 16 k-points, bands at 4 k-points): 57 s on 16 vCPUs (AMD EPYC).", "Our DFT code, r²SCAN single point with band energies (24 atoms, 60 k-points, bands at 4 k-points): 9 s on 16 vCPUs (Intel Xeon).", "Our DFT code, r²SCAN DFPT Γ-point phonons, permittivity and Born charges with their ground state (24 atoms, 3×3×3 k-mesh, further k-points of its own for the field's response): 6 s on one H100 GPU.", "pydefect, finite-size charge corrections, 48 runs: 2 to 7 s each on 4 vCPUs, summing to 2.1 min.", "Its runs, timed or not, include those on the perfect crystal, and the semilocal search for the defect's structures."]}}